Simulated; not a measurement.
{"molecule": "SnEt2Cl", "what": "The cross section and rate for the ionisation of chlorodiethyltin by electrons, with its polarisability, in the gas", "formula": "C4H10ClSn", "ligands": {"Et": "ethyl"}, "about": "Each species is calculated as one molecule in vacuum, in its lowest form found. Molecules are chosen to fill series, and some have never been made.", "series": ["The ions of MEt2Cl, in the gas", "The ions of SnClX2, in the gas", "The ions of SnEt2X, in the gas", "The ions of SnEtₙCl, in the gas", "The ions of SnEt₃₋ₙClₙ, in the gas", "The ions of SnEt2Clₙ, in the gas"], "method": {"structure": "The lowest form found of the neutral, a doublet, from starts that the learned potential OrbMol-v2 proposed. It was relaxed in ωB97X-D3(BJ), in PySCF.", "cross_section": "The binary-encounter-Bethe (BEB) model of Kim and Rudd (Phys. Rev. A 50, 3954), a formula with no fitted constant, on the binding and kinetic energies of Hartree–Fock orbitals from PySCF 2.15.1. Those are in def2-TZVP. The level with the largest share (94%) of the orbital that ωB97X-D3(BJ)'s ion lacks is moved to ωB97M-V's vertical ionisation energy, as is any that lies above that, and the others keep Hartree–Fock's energies, which are often too deep. The rates depend strongly on those levels, so they're rougher than the peak. It's the total over all the ions that a collision gives, but leaves out excitation followed by autoionisation. Orbitals of like energies are listed together. Atoms beyond Ne have that basis uncontracted, and SBKJC core potentials, after Huo and Kim (Chem. Phys. Lett. 319, 576). Ionisation from those cores is left out.", "on_G₀W₀'s_levels": "The same sum, on ωB97X-D3(BJ)'s orbitals in that basis, with their binding energies from PySCF's G₀W₀ (density-fitted, by analytic continuation), and with no level moved. Each estimates a band of the photoelectron spectrum, without spin–orbit coupling, though beyond about 20 eV a real band often breaks up into satellites. Levels that DFT puts deeper than 40 eV only keep DFT's energies, and are marked so. A level's make-up is Löwdin's, in the free atoms' orbitals. Each spin has levels of its own, which only roughly stand for the ion's multiplets.", "dipole_and_polarisability": "ωB97M-V without its VV10 term, in PySCF, with all electrons in x2c-TZVPPall and diffuse functions. The polarisability is the electronic part alone, from the dipole in small static fields."}, "checks_against_measurements": ["On 13 measured peak cross sections of main-group molecules (etchants, CO2 and halides of Si, Ga, Ge and Sn), BEB on Hartree–Fock's levels is off by a mean of 1.54 Å² (20.6%), and it misses the limits that were set beforehand (20% in values, 50% in their differences, and 85% of those with the right sign). Its mean signed error is -9.8%, and its largest is 3.71 Å². Its differences between related molecules are 38% off, and 10 of the 11 that are clearly not zero have the right sign. On those 13, BEB on G₀W₀'s levels is off by 22.7%, and misses the limits too. On 7 more (alcohols, oxides of nitrogen and C2H2), which are too few to judge, the two are off by 12.5% and 20.6%, or 16.1% and 19.5% with a rough value for SiMe4.", "The rates, and the cross sections away from the peak, aren't checked.", "On 240 measured photoelectron bands up to 20 eV, of 50 small closed-shell molecules with no metal (matched in order), G₀W₀ is off by a mean of 0.24 eV (1.6%) and at most 1.0 eV, which passes the limit of 3% that was set beforehand. On 58 measured first bands of closed shells, many with heavy atoms, G₀W₀ is off by a mean of 0.15 eV (1.3%) and at most 0.5 eV, which passes the limit of 3% that was set beforehand. Radicals' aren't checked.", "On 16 measured polarisabilities (of hydrides, halides, three metallocenes and OsO4), ωB97M-V is off by a mean of 0.31 Å³ (3.6%), which passes the limit of 6% that was set beforehand, as do its trends. It had no case like this one, so this counts as unchecked."], "vertical_ionisation_energy_eV": {"ωB97M-V": 7.69, "PBE0-D3(BJ)": 7.6, "r²SCAN-D4": 7.59, "B2GP-PLYP-D3(BJ)": 7.61, "CCSD(T)": 7.66}, "Hartree–Fock_orbitals_[binding_eV,kinetic_eV,electrons]": [[8.5, 18.2, 1, "moved to the ionisation energy"], [9.8, 26.3, 1], [10.5, 27.7, 1], [11.7, 22.6, 2], [12.0, 22.7, 4], [13.6, 27.5, 4], [14.2, 30.5, 4], [14.6, 26.2, 1], [15.0, 25.2, 1], [15.8, 24.6, 2], [16.6, 22.9, 5], [17.3, 17.5, 1], [22.8, 32.5, 4], [27.7, 32.9, 4], [28.5, 16.4, 2], [305.6, 436.0, 8]], "BEB_cross_section_Å²": {"8 eV": 0.0524, "10 eV": 0.418, "12 eV": 1.01, "15 eV": 2.98, "20 eV": 7.26, "30 eV": 13.1, "50 eV": 17.6, "70 eV": 18.3, "100 eV": 17.5, "200 eV": 13.4, "500 eV": 7.68, "1000 eV": 4.6}, "its_peak": {"eV": 68, "Å²": 18.3}, "BEB_rate_coefficient_for_Maxwellian_electrons_m³_per_s": {"kT = 2 eV": {"value": 6.7e-16, "with_the_methods'_highest_and_lowest_ionisation_energies": [6.7e-16, 6.9e-16]}, "kT = 3 eV": {"value": 4.5e-15, "with_the_methods'_highest_and_lowest_ionisation_energies": [4.5e-15, 4.6e-15]}, "kT = 5 eV": {"value": 2.7e-14, "with_the_methods'_highest_and_lowest_ionisation_energies": [2.7e-14, 2.7e-14]}, "kT = 10 eV": {"value": 1.3e-13, "with_the_methods'_highest_and_lowest_ionisation_energies": [1.3e-13, 1.3e-13]}}, "on_G₀W₀'s_levels": {"G₀W₀_levels_[binding_eV,kinetic_eV,electrons,make-up]": [[8.0, 19.3, 1, "48% Sn 5p"], [9.5, 27.6, 1, "59% C 2p"], [9.9, 28.3, 1, "58% C 2p"], [11.2, 22.9, 4, "77% Cl 3p"], [11.4, 23.2, 2, "69% Cl 3p"], [12.9, 28.0, 4, "51% C 2p, 46% H 1s"], [13.3, 31.0, 4, "70% C 2p, 22% H 1s"], [13.7, 26.9, 1, "53% C 2p, 20% H 1s"], [14.0, 26.3, 1, "54% C 2p, 22% H 1s"], [14.8, 24.9, 2, "66% C 2p, 26% H 1s"], [15.5, 18.7, 1, "48% C 2p, 21% Sn 5s"], [15.5, 24.1, 4, "64% C 2p, 30% H 1s"], [15.9, 17.7, 1, "43% C 2p, 29% Sn 5s"], [20.3, 33.2, 4, "38% C 2s, 35% H 1s"], [24.0, 32.9, 3, "54% C 2s, 25% H 1s"], [24.1, 16.7, 2, "70% Cl 3s"], [24.1, 35.1, 1, "60% C 2s, 27% H 1s"], [279.7, 435.5, 8, "99% C 1s", "DFT's"]], "BEB_cross_section_Å²": {"8 eV": 0.000577, "10 eV": 0.354, "12 eV": 1.23, "15 eV": 3.71, "20 eV": 8.62, "30 eV": 15.2, "50 eV": 19.8, "70 eV": 20.4, "100 eV": 19.3, "200 eV": 14.7, "500 eV": 8.35, "1000 eV": 4.99}, "its_peak": {"eV": 66, "Å²": 20.4}, "BEB_rate_coefficient_for_Maxwellian_electrons_m³_per_s": {"kT = 2 eV": 7.2e-16, "kT = 3 eV": 5.2e-15, "kT = 5 eV": 3.2e-14, "kT = 10 eV": 1.5e-13}, "agreement": "Its first level, at 8.00 eV, is 4% above ωB97M-V's vertical ionisation energy without its spin–orbit shift. Its peak is 11% above that on Hartree–Fock's levels, and its rate at kT = 3 eV is 16% above theirs."}, "in_ωB97M-V": {"dipole_moment_D": 3.21, "mean_polarisability_Å³": 16.5}, "atoms_in_ωB97X-D3(BJ)_Å": "Sn 0.000 0.000 0.000; C -0.929 -2.600 1.423; C -0.199 -2.146 0.161; H -1.070 -3.694 1.432; H -0.370 -2.331 2.334; H -1.924 -2.134 1.497; H -0.749 -2.444 -0.749; H 0.810 -2.583 0.090; C -0.441 -0.041 -3.032; C 0.492 0.617 -2.011; H -1.495 0.199 -2.824; H -0.216 0.304 -4.056; H -0.342 -1.138 -3.028; H 1.548 0.359 -2.197; H 0.413 1.714 -2.042; Cl -2.242 0.712 0.215", "run_times": ["ωB97X-D3(BJ) relaxations of a neutral species, with its vibrations, and its single points in four functionals and with spin–orbit coupling, and its ions at that structure, its Hartree–Fock orbitals and its dipole in small fields, in PySCF (16 atoms): 806 s on 8 vCPUs (Intel Xeon).", "ωB97X-D3(BJ) single points of a neutral and its cation, with the neutral's Hartree–Fock orbitals and G0W0 levels, in PySCF (16 atoms): 238 s on 8 vCPUs (AMD EPYC)."]}